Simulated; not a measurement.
{"material": "Hf0.5Zr0.5O2 with Sc on 12.5% of the cation sites and compensating vacancies on 3.12% of the O sites, as a (001) film at 0% biaxial strain", "series": ["Hf0.5Zr0.5O2 with 2n Sc on cation sites and n anion vacancies, in a cell of 32 formula units, as a (001) film at 0% strain: the number n changes", "Hf0.5Zr0.5O2 with 4 X on cation sites and 2 anion vacancies, in a cell of 32 formula units, as a (001) film at 0% strain: the element X changes", "Fluorite oxides with 4 Sc on cation sites and 2 anion vacancies, in a cell of 32 formula units, as a (001) film at 0% strain: the host changes", "Hf0.5Zr0.5O2 with 4 Sc on cation sites and 2 anion vacancies, in a cell of 32 formula units, as a (001) film: the strain changes"], "method": "Plane-wave PAW DFT in our DFT code, with static nuclei, in a neutral periodic cell of 32 formula units, Hf14Zr14Sc4O62. Structures were searched with the learned potential PET-MAD, which also proposed the steps, and relaxed on r²SCAN+rVV10's forces at the k-point (¼, ¼, ¼). Values in r²SCAN, PBEsol and LDA are each relaxed again in that functional, on its own lattice, and HSE06's are single points on the r²SCAN+rVV10 structures. Energies, gaps and charges are taken on four k-points that include Γ, after a search for lower electronic states, which also tries spin in the main method, and in the others if the gap is narrow. A gap is between the last filled and the first empty level there, a defect's included. The smooth cutoff is centred at 570 eV, or 510 eV in HSE06. The film is a bulk cell with no surfaces, whose plane is held at this strain from the same composition's stress-free polar phase (positive is tensile). It can stretch and shear out of that plane. The polar phase's long axis is a, its polar and spacer layers alternate along b, and its polar axis is c. Space groups are those of the pure oxides. The starting state was tested for a plateau by relaxing its atoms further, towards 0.001 eV/Å, and then its cell if they moved, and any fall of over 0.5 meV per formula unit was kept. The reversed states and any minimum on a route weren't tested so. The cations are in one fixed quasi-random arrangement. Coordinations are Hoppe's effective ones, with their weighted bond lengths. The dopants' and vacancies' sites aren't searched again in the reversed state, so it can differ in energy. Uniform reversal is a climbing elastic band on which the rows of anions along c are held in step, as is the ions' net shift along a and b. The atoms are otherwise free. A barrier is its top over the starting state. That top wasn't tested for a second unstable direction, so a lower way may lie beside it. The polarisation is half the charge that a reversal moves along c, by Berry phases. Those phases, and the images' and the reversed state's energies, are at (¼, ¼, ¼). The steepest slope is the field along c at which the band's own path would run downhill throughout. Nothing is relaxed in a field, so it only estimates the intrinsic coercive field. Real films switch by nuclei and moving walls, at lower fields. The free path holds no atoms, and its barrier depends on the cell's size. It was searched with PET-MAD, on which its way between the saddles rests. The other methods have only the saddle that is highest in the main one.", "known_errors": ["The checks against measurements give mean differences, for r²SCAN+rVV10 unless another method is named. Our marks were set beforehand. A value's is in brackets, and changes between compositions or stresses have to be within 50% of their size, with 80% going the right way.", "The polarisation by the tetragonal route, against spontaneous ones inferred from Y-doped HfO2 films: 12% off on 3 values (mark 20%). This met our marks.", "That polarisation, against √3 times the remanent one of (111) HfO2 films with Ce, Y or Zr: 2.1 times as large on 5 values (mark 20%); the changes are 46% off; 2 of 2 go the right way. This missed our marks. A remanent value counts only the part of a film that is polar and switches.", "The steepest slope of a uniform reversal's energy against its polarisation, on the route where it's least, against the coercive fields along c of (111) HfO2 films with Ce, Y or Zr: 7.7 times as large on 5 values (mark 50%). This missed our marks. Films switch by nuclei and moving walls.", "Barriers have no measured values. Other dopants weren't checked, nor the effects of vacancies or strain.", "VASP's r²SCAN+rVV10 differs by 4% on 22 barriers (of 74 meV per formula unit on average).", "In undoped crystals, on 24 barriers (of 106 meV per formula unit on average), the differences from the RPA are 5% for r²SCAN+rVV10, 7% for r²SCAN, 5% for PBEsol, 9% for LDA and 12% for HSE06.", "The free path is searched twice, the second time harder, and the lower sound one is kept. ", "Our DFT code warns that the Berry phases' mesh is coarse, but 2×2×4 k-points changed 15 polarisations by 0.3% at most.", "Another quasi-random arrangement of the dopants changed 48 uniform barriers by 11% on average, and 37 meV per formula unit at most."], "doubts": ["Some of these results are doubtful; see the notes after them."], "starting_state": {"r²SCAN+rVV10": {"a_b_c_A": [5.216, 5.044, 5.084], "angles_deg": [89.5, 89.9, 90.0], "volume_per_cation_site_A3": 33.44, "by_element": {"Sc": {"coordination": 6.2, "bond_A": 2.136, "bader_charge_e": 2.12}, "Hf": {"coordination": 6.7, "bond_A": 2.126, "bader_charge_e": 2.73}, "Zr": {"coordination": 6.5, "bond_A": 2.137, "bader_charge_e": 2.68}, "O": {"coordination": 3.4, "bond_A": 2.133, "bader_charge_e": -1.36}}, "mean_anion_shifts_from_fluorite_A": {"tetragonal_along_a": 0.307, "polar_along_c": 0.222, "antipolar_along_c": 0.22}, "mean_stress_in_the_plane_GPa": 0.0}, "gap_eV": {"r²SCAN+rVV10": 4.09, "HSE06": 5.23}}, "uniform_reversal": {"by the tetragonal structure": {"motion": "The threefold oxygens go back through their fluorite sites, and the same layers end polar.", "barrier_meV_per_formula_unit": {"r²SCAN+rVV10": 26.4, "r²SCAN": 28.3, "PBEsol": 25.1, "LDA": 20.4, "HSE06": 26.3}, "polarisation_uC_per_cm2": {"r²SCAN+rVV10": 42.1, "r²SCAN": 41.0, "PBEsol": 42.7, "LDA": 41.5}, "steepest_slope_as_a_field_there_and_back_MV_per_cm": {"r²SCAN+rVV10": [5.8, 5.3], "r²SCAN": [6.3, 5.6], "PBEsol": [5.6, 5.0], "LDA": [5.4, 3.6]}, "reversed_state's_energy_meV_per_formula_unit": {"r²SCAN+rVV10": 7.8, "r²SCAN": 7.6, "PBEsol": 6.9, "LDA": 9.8}, "r²SCAN+rVV10": {"band": "It began as a straight one by the undistorted tetragonal structure, since a band by way of the relaxed tetragonal minimum was higher.", "anions'_mean_travel_against_the_cations_A": 0.463, "effective_charge_of_an_anion_over_that_travel_e": -1.96, "images": {"charge_switched_uC_per_cm2": [0.0, 5.9, 12.6, 19.5, 26.7, 33.9, 41.3, 50.3, 59.7, 65.8, 72.3, 78.7, 84.3], "energy_meV_per_formula_unit": [0.0, 2.5, 9.8, 17.2, 19.6, 17.7, 17.0, 22.3, 26.2, 24.1, 18.0, 11.1, 7.8], "largest_force_left_eV_per_A": 0.06}}, "top": {"r²SCAN+rVV10": {"a_b_c_A": [5.216, 5.044, 5.074], "angles_deg": [90.7, 90.3, 90.0], "volume_per_cation_site_A3": 33.37, "by_element": {"Sc": {"coordination": 5.9, "bond_A": 2.13, "bader_charge_e": 2.12}, "Hf": {"coordination": 6.5, "bond_A": 2.127, "bader_charge_e": 2.73}, "Zr": {"coordination": 6.4, "bond_A": 2.138, "bader_charge_e": 2.69}, "O": {"coordination": 3.3, "bond_A": 2.133, "bader_charge_e": -1.36}}, "mean_anion_shifts_from_fluorite_A": {"tetragonal_along_a": 0.268, "polar_along_c": -0.1, "antipolar_along_c": -0.093}, "mean_stress_in_the_plane_GPa": 0.4}, "gap_eV": {"r²SCAN+rVV10": 4.33, "HSE06": 5.48}}}, "with the layers changing roles": {"motion": "The spacer layers turn polar as the polar ones turn into spacers. Halfway is the Pbcn structure, or the tetragonal one where the antipolar shift vanishes.", "barrier_meV_per_formula_unit": {"r²SCAN+rVV10": 38.8, "r²SCAN": 38.1, "PBEsol": 37.0, "HSE06": 37.3}, "polarisation_uC_per_cm2": {"r²SCAN+rVV10": 40.8, "r²SCAN": 39.5, "PBEsol": 41.1, "LDA": 38.5}, "steepest_slope_as_a_field_there_and_back_MV_per_cm": {"r²SCAN+rVV10": [6.1, 4.5], "r²SCAN": [6.6, 4.7], "PBEsol": [5.9, 3.7], "LDA": [7.8, 2.8]}, "reversed_state's_energy_meV_per_formula_unit": {"r²SCAN+rVV10": 28.2, "r²SCAN": 26.6, "PBEsol": 28.7, "LDA": 34.1}, "antipolar_shift_near_halfway_A": {"r²SCAN+rVV10": 0.01, "r²SCAN": 0.03, "PBEsol": 0.01, "LDA": 0.01}, "r²SCAN+rVV10": {"anions'_mean_travel_against_the_cations_A": 0.447, "effective_charge_of_an_anion_over_that_travel_e": -1.97, "images": {"charge_switched_uC_per_cm2": [0.0, 3.8, 7.7, 11.9, 16.1, 20.7, 25.5, 31.2, 37.2, 44.8, 50.7, 56.0, 60.9, 64.7, 69.8, 74.0, 77.8, 81.6], "energy_meV_per_formula_unit": [0.0, 1.3, 4.2, 9.1, 14.5, 18.6, 20.4, 20.0, 18.8, 22.1, 29.1, 35.0, 38.2, 38.7, 36.9, 33.5, 30.0, 28.2], "largest_force_left_eV_per_A": 0.07}}, "top": {"r²SCAN+rVV10": {"a_b_c_A": [5.216, 5.044, 5.083], "angles_deg": [90.8, 89.8, 90.0], "volume_per_cation_site_A3": 33.43, "by_element": {"Sc": {"coordination": 5.9, "bond_A": 2.12, "bader_charge_e": 2.12}, "Hf": {"coordination": 6.2, "bond_A": 2.111, "bader_charge_e": 2.72}, "Zr": {"coordination": 6.5, "bond_A": 2.14, "bader_charge_e": 2.69}, "O": {"coordination": 3.3, "bond_A": 2.128, "bader_charge_e": -1.36}}, "mean_anion_shifts_from_fluorite_A": {"tetragonal_along_a": 0.284, "polar_along_c": -0.126, "antipolar_along_c": 0.128}, "mean_stress_in_the_plane_GPa": -0.7}, "gap_eV": {"r²SCAN+rVV10": 4.28, "HSE06": 5.41}}}, "across the cation planes": {"motion": "The threefold oxygens go on through a plane of cations, by the Pbcm structure. That moves charge the opposite way to the other two routes.", "barrier_meV_per_formula_unit": {"r²SCAN+rVV10": 181.6, "PBEsol": 178.4, "LDA": 186.0, "HSE06": 204.9}, "polarisation_uC_per_cm2": {"r²SCAN+rVV10": 72.7, "r²SCAN": 73.2, "PBEsol": 72.5, "LDA": 75.9}, "steepest_slope_as_a_field_there_and_back_MV_per_cm": {"r²SCAN+rVV10": [19.0, 19.9], "PBEsol": [18.9, 20.1], "LDA": [19.3, 20.7]}, "reversed_state's_energy_meV_per_formula_unit": {"r²SCAN+rVV10": 14.6, "r²SCAN": 13.9, "PBEsol": 13.9, "LDA": 16.9}, "no_field": "In r²SCAN the band takes another way, or is too irregular for one.", "r²SCAN+rVV10": {"anions'_mean_travel_against_the_cations_A": 0.777, "effective_charge_of_an_anion_over_that_travel_e": -2.02, "images": {"charge_switched_uC_per_cm2": [0.0, 8.8, 20.8, 36.2, 54.3, 74.5, 92.4, 109.6, 124.7, 136.6, 145.5], "energy_meV_per_formula_unit": [0.0, 7.3, 43.6, 103.1, 158.2, 181.4, 163.7, 117.5, 57.4, 22.7, 14.6], "largest_force_left_eV_per_A": 0.06}}, "top": {"r²SCAN+rVV10": {"a_b_c_A": [5.216, 5.044, 5.013], "angles_deg": [90.2, 90.1, 90.0], "volume_per_cation_site_A3": 32.97, "by_element": {"Sc": {"coordination": 5.6, "bond_A": 2.106, "bader_charge_e": 2.11}, "Hf": {"coordination": 6.1, "bond_A": 2.105, "bader_charge_e": 2.71}, "Zr": {"coordination": 6.1, "bond_A": 2.124, "bader_charge_e": 2.67}, "O": {"coordination": 3.1, "bond_A": 2.103, "bader_charge_e": -1.35}}, "mean_anion_shifts_from_fluorite_A": {"tetragonal_along_a": 0.324, "polar_along_c": 0.615, "antipolar_along_c": 0.615}, "mean_stress_in_the_plane_GPa": -0.4}, "gap_eV": {"r²SCAN+rVV10": 3.61, "HSE06": 4.67}}}}, "easiest_uniform_route": {"r²SCAN+rVV10": "by the tetragonal structure", "PBEsol": "by the tetragonal structure", "LDA": "by the tetragonal structure", "HSE06": "by the tetragonal structure"}, "lowest_free_path_found": {"search": "PET-MAD relaxed 14 paths, towards 3 reversed states. The one that was kept, by its r²SCAN+rVV10 top, began as the route by the tetragonal structure, taken as a moving front. It has 3 high summits in PET-MAD, of which r²SCAN+rVV10 refined 1.", "barrier_meV_per_formula_unit": {"r²SCAN+rVV10": 23.0, "r²SCAN": 24.8, "PBEsol": 21.6, "LDA": 16.8, "HSE06": 23.2}, "r²SCAN+rVV10": {"barrier_eV_per_cell": 0.74, "barrier_over_the_lowest_uniform_one": 0.87, "rows_of_oxygen_at_the_top": {"under a fifth of the way": 0, "on their way": 7, "over four fifths of the way": 1}}, "top": {"r²SCAN+rVV10": {"a_b_c_A": [5.216, 5.044, 5.075], "angles_deg": [91.0, 90.4, 90.0], "volume_per_cation_site_A3": 33.37, "by_element": {"Sc": {"coordination": 5.9, "bond_A": 2.125, "bader_charge_e": 2.12}, "Hf": {"coordination": 6.4, "bond_A": 2.125, "bader_charge_e": 2.73}, "Zr": {"coordination": 6.5, "bond_A": 2.142, "bader_charge_e": 2.69}, "O": {"coordination": 3.3, "bond_A": 2.134, "bader_charge_e": -1.36}}, "mean_anion_shifts_from_fluorite_A": {"tetragonal_along_a": 0.269, "polar_along_c": -0.097, "antipolar_along_c": -0.089}, "mean_stress_in_the_plane_GPa": 0.4}, "gap_eV": {"r²SCAN+rVV10": 4.29, "HSE06": 5.43}}}, "changes": {"from": "Hf0.5Zr0.5O2 with Sc on 12.5% of the cation sites and compensating vacancies on 3.12% of the O sites, stress-free", "the barrier to uniform reversal by the tetragonal structure, in meV per formula unit": {"r²SCAN+rVV10": 1.7, "r²SCAN": 2.0, "PBEsol": 2.3, "LDA": 0.4, "HSE06": 2.1, "methods_agree_on_the_sign": "too close to tell"}, "the barrier to uniform reversal with the layers changing roles, in meV per formula unit": {"r²SCAN+rVV10": 0.3, "r²SCAN": 0.8, "PBEsol": 0.4, "HSE06": 0.7, "methods_agree_on_the_sign": "too close to tell"}, "the barrier to uniform reversal across the cation planes, in meV per formula unit": {"r²SCAN+rVV10": 2.8, "PBEsol": 2.5, "LDA": 6.3, "HSE06": 1.8, "methods_agree_on_the_sign": "too close to tell among these, but there is no value in r²SCAN"}, "the barrier on the lowest free path found, in meV per formula unit": {"r²SCAN+rVV10": 1.7, "r²SCAN": 2.0, "PBEsol": 2.3, "LDA": 0.4, "HSE06": 2.2, "methods_agree_on_the_sign": "too close to tell"}, "the polarisation that reverses by the tetragonal structure, in μC/cm²": {"r²SCAN+rVV10": 0.4, "r²SCAN": 0.4, "PBEsol": 0.4, "LDA": -0.1, "methods_agree_on_the_sign": "too close to tell"}, "the polarisation that reverses across the cation planes, in μC/cm²": {"r²SCAN+rVV10": -0.5, "r²SCAN": -0.3, "PBEsol": -0.4, "LDA": -0.1, "methods_agree_on_the_sign": "too close to tell"}}, "r²SCAN+rVV10_structure_at_the_top_by_the_tetragonal_structure": {"cell_A": [[10.431, 0.0, 0.0], [0.0, 10.088, 0.0], [-0.057, -0.127, 10.147]], "fractional_positions": {"Sc": "0.9843 0.0063 0.0291; 0.2552 0.5171 0.2880; 0.4939 0.5048 0.5151; 0.5134 0.7377 0.7487", "Hf": "0.9902 0.0112 0.5214; 0.0022 0.2533 0.7716; 0.9958 0.5029 0.5194; 0.0124 0.7492 0.2729; 0.2409 0.2528 0.5180; 0.2444 0.7409 0.5283; 0.5105 0.2501 0.2808; 0.5010 0.2586 0.7606; 0.5118 0.5136 0.0076; 0.5106 0.7392 0.2723; 0.7533 0.0040 0.7712; 0.7363 0.2513 0.0223; 0.7411 0.2482 0.5278; 0.7397 0.7606 0.0174", "Zr": "0.0126 0.2508 0.2666; 0.9922 0.5067 0.0301; 0.0087 0.7487 0.7784; 0.2560 0.0015 0.2683; 0.2378 0.9986 0.7521; 0.2347 0.2235 0.0025; 0.2600 0.5057 0.7736; 0.2394 0.7386 0.0293; 0.5027 0.0160 0.0299; 0.4940 0.0021 0.5217; 0.7594 0.0053 0.2757; 0.7570 0.5069 0.2742; 0.7606 0.5114 0.7717; 0.7475 0.7492 0.5215", "O": "0.1409 0.1128 0.1410; 0.1053 0.1188 0.3903; 0.1374 0.1239 0.6365; 0.0971 0.1129 0.8888; 0.1100 0.3608 0.1204; 0.1573 0.3707 0.3836; 0.0884 0.3647 0.6263; 0.1624 0.3510 0.8650; 0.1408 0.6154 0.1522; 0.1087 0.6243 0.4022; 0.1449 0.6182 0.6492; 0.1083 0.6107 0.8982; 0.0909 0.8604 0.1268; 0.1703 0.8633 0.3794; 0.0938 0.8716 0.6307; 0.1764 0.8487 0.8694; 0.3898 0.1614 0.1377; 0.3544 0.1375 0.3927; 0.3894 0.1272 0.6469; 0.3490 0.0807 0.8978; 0.4051 0.3937 0.3630; 0.3457 0.3739 0.6403; 0.3995 0.3726 0.9049; 0.3942 0.6098 0.1455; 0.3611 0.6497 0.3954; 0.3903 0.6217 0.6432; 0.3651 0.6389 0.8947; 0.3429 0.8944 0.1042; 0.4204 0.8997 0.3597; 0.3514 0.8763 0.6371; 0.6401 0.1202 0.1490; 0.6074 0.1173 0.4019; 0.6399 0.1246 0.6535; 0.5913 0.1449 0.9031; 0.5772 0.3679 0.1299; 0.6653 0.3573 0.3743; 0.5928 0.3665 0.6267; 0.6539 0.3845 0.8846; 0.6485 0.6231 0.1397; 0.6098 0.6138 0.3917; 0.6472 0.6234 0.6436; 0.6143 0.6342 0.8907; 0.5867 0.8621 0.1285; 0.6648 0.8577 0.3727; 0.5986 0.8690 0.6252; 0.6320 0.8901 0.8866; 0.8878 0.1443 0.1451; 0.8565 0.1355 0.3995; 0.8899 0.1371 0.6447; 0.8423 0.1413 0.8907; 0.8390 0.3950 0.1225; 0.9131 0.3928 0.3705; 0.8419 0.3921 0.6251; 0.9112 0.3938 0.8768; 0.8946 0.6415 0.1458; 0.8601 0.6351 0.3946; 0.8996 0.6371 0.6442; 0.8592 0.6393 0.8969; 0.8363 0.8959 0.1264; 0.9155 0.8914 0.3756; 0.8427 0.8950 0.6255; 0.8998 0.8882 0.8771"}}, "notes_on_the_results": {"doubts": ["In r²SCAN the band across the cation planes settled on another way than in r²SCAN+rVV10, so its top (161.0 meV per formula unit) isn't counted as this route's barrier."]}, "run_times": ["tighter r²SCAN+rVV10 relaxations of the phases in our DFT code, 6 runs (94 atoms): 54 to 97 s each on 8 vCPUs (AMD EPYC 9755, Intel Xeon).", "one route's r²SCAN+rVV10 relaxations and elastic bands in our DFT code, with starts and steps from PET-MAD, 4 runs (94 atoms): 614 to 1,608 s each on 8 vCPUs (AMD EPYC 9755).", "a search for paths with PET-MAD, and its r²SCAN+rVV10 saddles in our DFT code, 2 runs (94 atoms): 1,080 to 1,793 s each on 16 vCPUs (AMD EPYC 9755).", "r²SCAN+rVV10 single points in our DFT code, with a search for lower electronic states and Bader charges (94 atoms): 2,161 s on 8 vCPUs (AMD EPYC 9755).", "the phases, bands and saddle relaxed again in r²SCAN, in our DFT code, with steps from PET-MAD (94 atoms): 4,418 s on 8 vCPUs (AMD EPYC 9755).", "tighter r²SCAN relaxations of the phases in our DFT code (94 atoms): 293 s on 8 vCPUs (AMD EPYC 9755).", "r²SCAN single points in our DFT code, with a search for lower electronic states (94 atoms): 869 s on 8 vCPUs (AMD EPYC 9755).", "the phases, bands and saddle relaxed again in PBEsol, in our DFT code, with steps from PET-MAD (94 atoms): 1,494 s on 8 vCPUs (AMD EPYC 9755).", "tighter PBEsol relaxations of the phases in our DFT code (94 atoms): 254 s on 8 vCPUs (AMD EPYC 9755).", "PBEsol single points in our DFT code, with a search for lower electronic states (94 atoms): 184 s on 8 vCPUs (AMD EPYC 9755).", "the phases, bands and saddle relaxed again in LDA, in our DFT code, with steps from PET-MAD (94 atoms): 2,179 s on 8 vCPUs (AMD EPYC 9755).", "tighter LDA relaxations of the phases in our DFT code (94 atoms): 193 s on 8 vCPUs (AMD EPYC 9755).", "LDA single points in our DFT code, with a search for lower electronic states (94 atoms): 159 s on 8 vCPUs (AMD EPYC 9755).", "HSE06 single points in our DFT code, with a search for lower electronic states (94 atoms): 72 s on one H100.", "r²SCAN+rVV10 single points in our DFT code, with a search for lower electronic states and Berry phases (94 atoms): 2,276 s on 8 vCPUs (AMD EPYC 9755).", "r²SCAN single points in our DFT code, with a search for lower electronic states and Berry phases (94 atoms): 3,055 s on 8 vCPUs (AMD EPYC 9755).", "PBEsol single points in our DFT code, with a search for lower electronic states and Berry phases (94 atoms): 791 s on 8 vCPUs (AMD EPYC 9755).", "LDA single points in our DFT code, with a search for lower electronic states and Berry phases (94 atoms): 671 s on 8 vCPUs (AMD EPYC 9755)."]}